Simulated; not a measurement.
{"material": "GaN with In on 8.33% of the cation sites, as a (0001) film at +3% biaxial strain", "wanted": "its permittivity, stiffness and piezoelectric constants", "series": ["GaN with 4 X on cation sites, in a cell of 48 formula units, as a film at +3% strain: the element X changes", "GaN with 4 In on cation sites, in a cell of 48 formula units, as a film: the strain changes", "GaN with n In on cation sites, in a cell of 48 formula units, as a film at +3% strain: the number n changes"], "method": "Plane-wave PAW DFT in our DFT code, at 0 K, in a neutral periodic cell of 48 formula units, Ga44In4N48, with a smooth cutoff centred at 570 eV (510 in HSE06). Structures were searched with the learned potential PET-MAD, and relaxed on the forces of r²SCAN+rVV10. The cations are in one fixed quasi-random arrangement. The film is a bulk cell with no surfaces, whose plane is held at this strain from the same composition's stress-free wurtzite phase (positive is tensile). Its height is free. Values in r²SCAN, PBEsol and LDA are each relaxed again in that functional, on its own lattice. Gaps are between the last filled and the first empty level on four k-points that include Γ, after a search for lower electronic states, and HSE06's are on the r²SCAN+rVV10 structures. Optical permittivities and Born charges are by perturbation theory, on k-points that our DFT code refines. The ions' harmonic response, the stiffness and the Berry phases are by finite differences on a shifted 2×2×2 k-mesh.", "definitions": "Permittivities are relative and at fixed strain, stiffnesses are at fixed field, and piezoelectric constants are the proper ones. All are those of one domain, with no part from moving walls, hopping defects or a change of phase. Axis 3 is c, from a cation to the anion that it bonds along c, and the tensors are averaged about it. d33f = e33/C33 and e31f = e31 − e33·C13/C33 are a clamped film's, kt² = e33²/(e33² + ε₀·ε33·C33), and the sound speed is the longitudinal one at open circuit. Stiffnesses are the slopes of the stress in the strained state, and C13 is that of σ3. The effective polar frequency is that at which one vibration with all the Born charges' strength would give the ions' part of the permittivity. The shifts are means along axis 3, for a field or a strain along it, and linearity is tested only there. Coordinations are Hoppe's effective ones.", "known_errors": ["Mean errors of r²SCAN+rVV10 against measurements at room temperature, with marks that were set beforehand: undoped wurtzites' stiffness, 5% on 15 values (mark 10%); undoped wurtzites' piezoelectric constants, 17% on 6 values (mark 20%); undoped wurtzites' static permittivity, 8% on 5 values (mark 15%); d33 in wurtzite alloys other than AlScN, 57% on 4 values (mark 30%), which misses; their gain in d33, 37% on 6 changes with doping (mark 50%); wurtzites' optical permittivity, 12% on 11 values (mark 10%) and 37% on 5 changes with doping (mark 50%), which misses.", "For GaN alone, the sizes were off by these amounts: static permittivity +0 to +1% (2 values); stiffness −2 to +5% (5 values); optical permittivity +1% (1 value).", "Most alloys' measured values are films' or resonators', and laboratories differ by up to about half, so that error may not all be the method's. Strained films, GaN's piezoelectric constants and hosts other than AlN, GaN and ZnO weren't checked against measurements.", "Against denser k-meshes, in three alloys, the semilocal permittivities, stiffnesses and e33 moved by 0.2% at most, and the shears' e by under 2%.", "In 8 polar cells VASP, along our DFT code's patterns of shifts, differed on average by 12.6% in the ions' part of ε33, 1.2% in e33 and 0.3% in C33.", "In 12 nitride alloys, the standard deviation between two or three quasi-random arrangements was 0 to 8% in e33, 1 to 12% in d33f and 0 to 5% in ε33."], "phases": {"wurtzite": {"static_permittivity_33": {"r²SCAN+rVV10": 11.3, "r²SCAN": 11.36, "PBEsol": 12.1, "LDA": 11.53}, "static_permittivity_11": {"r²SCAN+rVV10": 10.9, "r²SCAN": 11.02, "PBEsol": 11.61, "LDA": 11.09}, "optical_permittivity_33": {"r²SCAN+rVV10": 5.8, "r²SCAN": 5.8, "PBEsol": 6.41, "LDA": 6.13}, "optical_permittivity_11": {"r²SCAN+rVV10": 5.86, "r²SCAN": 5.86, "PBEsol": 6.43, "LDA": 6.18}, "e33_C_per_m2": {"r²SCAN+rVV10": 1.22, "r²SCAN": 1.15, "PBEsol": 1.17, "LDA": 1.22}, "e31_C_per_m2": {"r²SCAN+rVV10": -0.18, "r²SCAN": -0.14, "PBEsol": -0.16, "LDA": -0.2}, "e15_C_per_m2": {"r²SCAN+rVV10": -0.16, "r²SCAN": -0.13, "PBEsol": -0.15, "LDA": -0.18}, "d33f_pm_per_V": {"r²SCAN+rVV10": 3.79, "r²SCAN": 3.62, "PBEsol": 3.82, "LDA": 3.74}, "e31f_C_per_m2": {"r²SCAN+rVV10": -0.51, "r²SCAN": -0.44, "PBEsol": -0.47, "LDA": -0.53}, "thickness_coupling_kt2_percent": {"r²SCAN+rVV10": 4.4, "r²SCAN": 4.0, "PBEsol": 4.0, "LDA": 4.3}, "C33_GPa": {"r²SCAN+rVV10": 322, "r²SCAN": 319, "PBEsol": 305, "LDA": 327}, "C11_GPa": {"r²SCAN+rVV10": 297, "r²SCAN": 293, "PBEsol": 280, "LDA": 299}, "C12_GPa": {"r²SCAN+rVV10": 91, "r²SCAN": 86, "PBEsol": 84, "LDA": 91}, "C13_GPa": {"r²SCAN+rVV10": 87, "r²SCAN": 84, "PBEsol": 82, "LDA": 88}, "C44_GPa": {"r²SCAN+rVV10": 95, "r²SCAN": 96, "PBEsol": 90, "LDA": 94}, "sound_speed_along_c_km_per_s": {"r²SCAN+rVV10": 7.5, "r²SCAN": 7.48, "PBEsol": 7.31, "LDA": 7.47}, "gap_eV": {"r²SCAN+rVV10": 1.71, "r²SCAN": 1.7, "PBEsol": 1.28, "LDA": 1.5, "HSE06": 2.56}, "lattice_constants_A": {"r²SCAN+rVV10": [3.303, 5.136], "r²SCAN": [3.311, 5.149], "PBEsol": [3.308, 5.148], "LDA": [3.277, 5.103]}, "what_explains_them_in_r²SCAN+rVV10": {"c_over_a": 1.555, "mean_u": 0.3845, "least_and_most_buckling_of_a_column_A": [0.51, 0.63], "volume_per_cation_site_A3": 24.26, "density_g_per_cm3": 5.987, "by_element": {"Ga": {"coordination": 4.0, "bond_A": 1.978, "bader_charge_e": 1.65, "born_charge_11_33_e": [2.7, 2.79], "shift_against_N_pm_per_MV_per_cm": 0.25, "shift_against_N_pm_per_percent_of_strain": 0.99}, "In": {"coordination": 4.0, "bond_A": 2.145, "bader_charge_e": 1.57, "born_charge_11_33_e": [2.78, 2.99], "shift_against_N_pm_per_MV_per_cm": 0.34, "shift_against_N_pm_per_percent_of_strain": 1.81}, "N": {"coordination": 3.9, "bond_A": 1.986, "bader_charge_e": -1.64, "born_charge_11_33_e": [-2.7, -2.81]}}, "mean_stress_in_the_plane_GPa": 11.5, "effective_polar_frequency_11_33_per_cm": [501, 498], "ions'_part_of_the_permittivity_33": {"linear": 5.5, "between fields of ±1 MV/cm": 5.5}, "with_the_ions_clamped": {"e33_C_per_m2": -0.75, "C33_GPa": 404}, "ions'_part_of_e33_C_per_m2": {"linear": 1.97, "between strains of ±0.5%": 1.97}}}}, "changes": {"from": "GaN with In on 8.33% of the cation sites, as a (0001) film at 0% biaxial strain", "the wurtzite phase's static permittivity along c": {"r²SCAN+rVV10": 0.43, "r²SCAN": 0.39, "PBEsol": 0.53, "LDA": 0.48, "methods_agree_on_the_sign": "yes"}, "the wurtzite phase's e33, in C/m²": {"r²SCAN+rVV10": 0.37, "r²SCAN": 0.37, "PBEsol": 0.38, "LDA": 0.36, "methods_agree_on_the_sign": "yes"}, "the wurtzite phase's d33 with its plane clamped, in pm/V": {"r²SCAN+rVV10": 1.58, "r²SCAN": 1.56, "PBEsol": 1.63, "LDA": 1.53, "methods_agree_on_the_sign": "yes"}, "the wurtzite phase's thickness coupling kt², in %": {"r²SCAN+rVV10": 2.5, "r²SCAN": 2.4, "PBEsol": 2.3, "LDA": 2.4, "methods_agree_on_the_sign": "yes"}, "the wurtzite phase's C33, in GPa": {"r²SCAN+rVV10": -60, "r²SCAN": -58, "PBEsol": -57, "LDA": -61, "methods_agree_on_the_sign": "yes"}}, "r²SCAN+rVV10_structure_of_the_wurtzite_phase": {"cell_A": [[9.909, 0.0, 0.0], [0.0, 11.442, 0.0], [0.0, 0.0, 10.273]], "fractional_positions": {"Ga": "0.9993 0.0013 0.0000; 0.1655 0.2501 0.9997; 0.0007 0.1665 0.2503; 0.1620 0.4156 0.2473; 0.9963 0.9997 0.5003; 0.1626 0.2511 0.5005; 0.9999 0.1669 0.7497; 0.1627 0.4175 0.7534; 0.9988 0.5004 0.0003; 0.1651 0.7499 0.0003; 0.0020 0.6670 0.2504; 0.1626 0.9161 0.2470; 0.9960 0.4989 0.5003; 0.1621 0.7518 0.5003; 0.0004 0.6662 0.7498; 0.1640 0.9165 0.7538; 0.3326 0.0002 0.0013; 0.5005 0.2478 0.0032; 0.3312 0.1694 0.2477; 0.5030 0.4117 0.2484; 0.5041 0.2469 0.4972; 0.3318 0.1642 0.7530; 0.3319 0.5008 0.0050; 0.4979 0.7515 0.9970; 0.3303 0.6724 0.2481; 0.5008 0.9186 0.2472; 0.5030 0.7520 0.5039; 0.3295 0.6703 0.7529; 0.5009 0.9169 0.7534; 0.6679 0.0001 0.0000; 0.8338 0.2492 0.9999; 0.6685 0.1647 0.2499; 0.8354 0.4124 0.2501; 0.6713 0.9984 0.4999; 0.8336 0.2488 0.5000; 0.6682 0.1626 0.7499; 0.8369 0.4161 0.7506; 0.6686 0.4974 0.0005; 0.8368 0.7519 0.9976; 0.8365 0.9191 0.2498; 0.6738 0.4993 0.5011; 0.8349 0.7506 0.5032; 0.6699 0.6689 0.7512; 0.8348 0.9173 0.7505", "In": "0.3326 0.0001 0.4964; 0.5002 0.4151 0.7492; 0.3311 0.5018 0.4917; 0.6672 0.6675 0.2468", "N": "0.0001 0.0027 0.1902; 0.1649 0.2504 0.1897; 0.9990 0.1650 0.4420; 0.1510 0.4114 0.4362; 0.0001 0.0010 0.6920; 0.1668 0.2506 0.6927; 0.9999 0.1669 0.9407; 0.1657 0.4169 0.9449; 0.9979 0.5009 0.1906; 0.1646 0.7502 0.1901; 0.9986 0.6648 0.4423; 0.1517 0.9123 0.4365; 0.9997 0.5000 0.6918; 0.1644 0.7523 0.6920; 0.0005 0.6659 0.9403; 0.1652 0.9166 0.9447; 0.3313 0.0015 0.1945; 0.5007 0.2459 0.1930; 0.3318 0.1805 0.4369; 0.5149 0.4113 0.4405; 0.3316 0.9977 0.7048; 0.5000 0.2351 0.6873; 0.3329 0.1673 0.9441; 0.4989 0.4157 0.9569; 0.3329 0.5008 0.1985; 0.4884 0.7571 0.1852; 0.3333 0.6833 0.4378; 0.5142 0.9123 0.4371; 0.3198 0.5072 0.6993; 0.4995 0.7503 0.6956; 0.3317 0.6671 0.9436; 0.5007 0.9182 0.9435; 0.6686 0.9996 0.1905; 0.8348 0.2475 0.1912; 0.6696 0.1636 0.4408; 0.8344 0.4142 0.4410; 0.6681 0.9974 0.6917; 0.8330 0.2494 0.6916; 0.6671 0.1664 0.9415; 0.8344 0.4152 0.9412; 0.6694 0.4873 0.1890; 0.8469 0.7573 0.1870; 0.6683 0.6661 0.4548; 0.8341 0.9153 0.4413; 0.6801 0.5055 0.6909; 0.8359 0.7520 0.6941; 0.6675 0.6666 0.9446; 0.8340 0.9180 0.9408"}}, "run_times": ["one phase's search with PET-MAD, and its r²SCAN+rVV10 relaxations in our DFT code (96 atoms): 169 s on 4 vCPUs (AMD EPYC).", "one phase's search with PET-MAD, and its r²SCAN+rVV10 relaxations in our DFT code (96 atoms): 137 s on 8 vCPUs (AMD EPYC).", "one phase's r²SCAN+rVV10 relaxations in our DFT code as a clamped film, with starts and steps from PET-MAD (96 atoms): 91 s on 8 vCPUs (Intel Xeon).", "r²SCAN+rVV10 relaxations and responses to fields and strains, for 1 phase, in our DFT code (96 atoms): 7,380 s on 16 vCPUs (Intel Xeon).", "the phases relaxed again in r²SCAN, in our DFT code, with steps from PET-MAD (96 atoms): 134 s on 8 vCPUs (Intel Xeon).", "r²SCAN relaxations and responses to fields and strains, for 1 phase, in our DFT code (96 atoms): 3,817 s on 16 vCPUs (AMD EPYC).", "the phases relaxed again in PBEsol, in our DFT code, with steps from PET-MAD (96 atoms): 141 s on 8 vCPUs (AMD EPYC).", "PBEsol relaxations and responses to fields and strains, for 1 phase, in our DFT code (96 atoms): 5,258 s on 16 vCPUs (Intel Xeon).", "the phases relaxed again in LDA, in our DFT code, with steps from PET-MAD (96 atoms): 88 s on 8 vCPUs (AMD EPYC).", "LDA relaxations and responses to fields and strains, for 1 phase, in our DFT code (96 atoms): 3,166 s on 16 vCPUs (Intel Xeon).", "HSE06 single points in our DFT code, with a search for lower electronic states (96 atoms): 586 s on 16 vCPUs (Intel Xeon)."]}